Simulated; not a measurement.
{"formula": "KPuSn2F8", "space_group": "P-1", "property": "Mössbauer parameters", "of": {"nucleus": "119Sn"}, "method": {"name": "r²SCAN", "program": "dft", "known_error": "In our tests its isomer shifts missed 27 measured ones by 0.12 mm/s on average, and its splittings were typically a quarter off, and too large for tin(II)."}, "notes": ["The parameters are for atoms at rest. Velocities are for the γ ray of 23.87 keV. They are calculated without the U, on the structure and in the magnetic order that r²SCAN+U gave. The splitting has the sign of eQVzz, for the excited level's tabulated quadrupole moment Q of −132 mb (Stone, IAEA, INDC(NDS)-0833, 2021).", "The hyperfine field rests on the calculated magnetic order, leaves out its orbital and dipolar parts, and isn't given as a value. At Sb in Pd₂MnSb it was 15% too large (Phys. Rev. C 13, OSTI 7362589).", "The isomer shift is against CaSnO₃ or SnO₂, from the density at the nucleus by a straight line that is fitted to the measured shifts of 27 sites. How well it ranks similar crystals hasn't been tested.", "Spin–orbit coupling is left out, which can move the gradients at and beside Pu and Sn. In our tests it moved some heavy elements' by next to nothing, and Bi's in Bi₂Se₃ by over half.", "The gradients are those of the magnetic state, whose order, uneven filling of the orbitals or slight distortion can give a site a gradient or an asymmetry that the structure's symmetry forbids.", "The remaining notes are on the crystal's structure and ground state.", "With spin–orbit coupling a gap in r²SCAN+U is usually too narrow, so it needn't be nearer the real one than the gap without.", "r²SCAN+U can choose the wrong magnetic order, or give one to a crystal that really has none."], "caution": "The crystal's structure or ground state is in some doubt; see the notes after the results.", "values": {"sites": {"Sn": {"isomer_shift_mm_per_s": 3.78, "quadrupole_splitting_mm_per_s": 1.83, "Vzz_1e21_V_per_m2": -22.0, "asymmetry": 0.21, "Vzz_axis": "at 24° to its shortest bond (to F)", "contact_hyperfine_field_T": null}}}, "structure": {"cell": {"a": 4.253, "b": 6.18, "c": 8.236, "alpha": 85.92, "beta": 89.67, "gamma": 90.09}, "sites": [["K", "1a", 0, 0, 0], ["Pu", "1b", 0, 0, 0.5], ["Sn", "2i", 0.4958, 0.4632, 0.2462], ["F", "2i", 0.0041, 0.3017, 0.2765], ["F", "2i", 0.0043, 0.7973, 0.2882], ["F", "2i", 0.4979, 0.7329, 0.9452], ["F", "2i", 0.4987, 0.8172, 0.5714]], "relaxed_in": "r²SCAN+U (U = 1 eV on Pu)", "starting_structure": "a calculated one from the Alexandria database"}, "ground_state": {"method": "r²SCAN+U", "program": "dft", "energy_above_hull_meV_per_atom": 74, "magnetic_order": "ferromagnetic", "kind_of_order_is_decided_in_this_method": false}, "notes_on_the_results": {"notes": ["At Sn the calculation gives a contact hyperfine field of −1.6 T, counted as positive along the crystal's net spin moment.", "By Löwdin's projections, Sn's valence shell holds 1.77 s and 1.04 p electrons, of which the p orbital along the axis of Vzz holds 0.45 electrons, and the two across it 0.29 each on average. These counts move charge from anions to cations, so they compare only between sites with like neighbours, and to about 0.03 electron. In our tests an imbalance of under 0.2 electron followed the gradient poorly. In a few test crystals an s electron was worth about +3.6 mm/s of shift, and a p electron −0.4.", "The remaining notes are on the crystal's structure and ground state.", "The crystal's relaxation moved far from the starting structure.", "The crystal's structure is within 0.1 Å of space group P2/m.", "The ground state's moments on plutonium are the spins alone, without the orbital moments that spin–orbit coupling brings. The real moments on plutonium, and their order, may be quite different, or they may vanish.", "The magnetic order is undecided, since the lowest states are too close to rank with confidence.", "The gap depends on the order: in r²SCAN+U and on the same k-points, another state, with opposed spins and no net moment, has a gap that is 0.07 eV wider.", "The electrons with a U may settle in several states, and this is the lowest that a search found in this cell."]}, "run_times": {"this_property": ["r²SCAN single point (12 atoms, 48 k-points, spin-polarised): 1.8 min on 4 vCPUs (Intel Xeon).", "r²SCAN single point, 2 runs (12 atoms, 180 k-points, spin-polarised): 43 to 52 s each on 16 vCPUs (Intel Xeon).", "r²SCAN single point with electric field gradients (12 atoms, 180 k-points, spin-polarised): 61 s on 16 vCPUs (Intel Xeon).", "Together these used 49 vCPU-minutes."]}}